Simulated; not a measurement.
{"formula": "Li3Cu2PtO6", "space_group": "C2/m", "property": "relaxed structure and formation energy", "method": {"name": "r²SCAN", "program": "dft", "known_error": "On oxides and halides in our tests, it missed measured formation enthalpies by 0.07 eV per atom and volumes by 1% on average. Its competing phases and elements may have used any of our builds. Put on one zero, their energies agreed within 0.13 meV per atom in nine of ten, but about one magnetic run in fifty ended in another state."}, "notes": ["A learned potential took the relaxation's first steps, and DFT finished it. No distortion of lower symmetry was looked for, except any that an order of spins or orbitals brings, so the crystal may be unstable against one.", "The values with spin–orbit coupling rest on a further run, with no atom moved and the spins started along c. All the others leave it out.", "The hull is built from a list of measured and predicted phases of these elements, in the same method. Most of those were relaxed by a learned potential and then loosely by DFT, which in a few left the potential's cell as it was.", "In our tests the cohesive energies of 22 transition metals missed by 0.4 eV per atom on average, and a compound carries its elements' errors in proportion.", "The states at the Fermi level are averaged over about 0.1 eV.", "A label such as Li1 counts that element's sites, in the structure's order.", "The formation energy is relative to bcc Li, fcc Cu, fcc Pt and O₂ molecules.", "Our list of phases has no other structure of this formula, so none was compared.", "r²SCAN binds monovalent Cu in oxides too weakly against divalent Cu and the metal, by about 0.1 eV for each Cu atom in our test against measurement. So it makes Cu₂O unstable against CuO and Cu, though the real one is stable.", "Without a U, r²SCAN can turn an insulating oxide or halide with moments into a metal.", "r²SCAN can give a metal moments that are too large, or that the real one lacks, and can choose the wrong order."], "caution": "Some of these results are doubtful; see the notes after them.", "values": {"formation_energy_eV_per_atom": -1.261, "energy_above_hull_meV_per_atom": 42, "cohesive_energy_eV_per_atom": 4.2, "band_gap_eV": 0.0, "states_at_fermi_level_per_eV_per_atom": 0.35, "unenhanced_sommerfeld_coefficient_mJ_per_K2_per_mol_of_atoms": 0.82, "density_g_per_cm3": 6.65, "volume_Å3_per_atom": 9.14, "magnetic_order": "ferromagnetic", "kind_of_order_is_decided_in_this_method": false, "net_moment_μB_per_formula_unit": 3.0, "formation_energy_with_spin_orbit_eV_per_atom": -1.268, "band_gap_with_spin_orbit_eV": 0.0, "states_at_fermi_level_with_spin_orbit_per_eV_per_atom": 0.35, "dimensions_of_bonding": 3, "is_polar": false, "nearest_neighbours_Å": {"Cu–O": 2.0, "Pt–O": 2.01, "Li–O": 2.08}, "neighbours": {"Li1": "6 O (4 at 2.12 and 2 at 2.27 Å) [LiO₆ octahedron]", "Li2": "6 O (2 at 2.08, 2 at 2.13 and 2 at 2.17 Å) [LiO₆ octahedron, angles 85 to 95°]", "Cu": "6 O (4 at 2.00 and 2 at 2.17 Å) [CuO₆ octahedron, angles 84 to 96°]", "Pt": "6 O (4 at 2.01 and 2 at 2.03 Å) [PtO₆ octahedron, angles 86 to 94°]", "O1": "2 Cu at 2.00 Å, 1 Pt at 2.03 Å and 3 Li (2 at 2.17 and 1 at 2.27 Å)", "O2": "2 Cu at 2.00 and 2.17 Å, 1 Pt at 2.01 Å and 3 Li (1 at 2.08, 1 at 2.12 and 1 at 2.13 Å)"}, "shortest_distances_of_other_pairs_Å": {"Li–Li": 2.88, "Li–Pt": 2.91, "Li–Cu": 2.91, "Cu–Pt": 2.93, "Cu–Cu": 2.93}, "lowest_mixture_of_other_formulas": [{"formula": "Li2PtO3", "space_group": "C2", "share_of_atoms": 0.5, "formation_energy_eV_per_atom": -1.495, "structure_is_from": "the Materials Project"}, {"formula": "LiCuO2", "space_group": "P2_1/c", "share_of_atoms": 0.333, "formation_energy_eV_per_atom": -1.28, "structure_is_from": "OQMD"}, {"formula": "CuO", "space_group": "C2/c", "share_of_atoms": 0.167, "formation_energy_eV_per_atom": -0.771, "structure_is_from": "the Materials Project"}], "energy_above_that_mixture_meV_per_atom": 42}, "structure": {"cell": {"a": 5.242, "b": 8.793, "c": 5.126, "beta": 111.84}, "sites": [["Li", "2a", 0, 0, 0], ["Li", "4g", 0, 0.3275, 0], ["Cu", "4h", 0, 0.1667, 0.5], ["Pt", "2d", 0, 0.5, 0.5], ["O", "4i", 0.248, 0, 0.719], ["O", "8j", 0.234, 0.3329, 0.7377]], "relaxed_in": "r²SCAN", "before_relaxation": {"source": "a calculated one from the Alexandria database", "space_group": "C2/m", "cell": {"a": 5.317, "b": 8.962, "c": 5.169, "beta": 111.67}, "sites": [["Li", "2a", 0, 0, 0], ["Li", "4g", 0, 0.3275, 0], ["Cu", "4h", 0, 0.1671, 0.5], ["Pt", "2d", 0, 0.5, 0.5], ["O", "4i", 0.2491, 0, 0.7194], ["O", "8j", 0.2341, 0.3342, 0.7379]]}}, "notes_on_the_results": {"notes": ["Through its 6 O, each Li shares edges with 6 Li, 4 Cu and 2 Pt, and corners with 4 Cu and 2 Pt. Through its 6 O, Cu shares edges with 6 Li, 3 Cu and 3 Pt, and corners with 6 Li. Through its 6 O, Pt shares edges with 6 Li and 6 Cu, and corners with 6 Li.", "The magnetic order is undecided, since the lowest states are too close to rank with confidence."]}, "run_times": {"relaxation_and_ground_state": ["The learned potential PET-MAD, first guess at the structure, which DFT may not use (12 atoms): 15 s on 4 vCPUs (AMD EPYC).", "r²SCAN single point, 2 runs (12 atoms): 11 s (256 k-points, light settings) and 15 s (84 k-points, spin-polarised) on 4 vCPUs (Intel Xeon).", "r²SCAN single point, 18 runs (spin-polarised): from 4 s (12 atoms, 294 k-points, light settings) to 40 s (48 atoms, 64 k-points, light settings) on 16 vCPUs, summing to 4.7 min.", "r²SCAN relaxation, 2 runs (spin-polarised): 43 s (24 atoms, 384 k-points, 5 steps) and 47 s (12 atoms, 392 k-points, 9 steps) on 16 vCPUs (Intel Xeon).", "r²SCAN single point with band energies, 3 runs (12 atoms, 768 k-points, spin-polarised): from 17 s (bands at 631 k-points) to 42 s (bands at 34 k-points) on 16 vCPUs, summing to 86 s.", "r²SCAN single point with density of states (12 atoms, 180 k-points, 1,440-point k-mesh for the density of states, spin-polarised): 14 s on 16 vCPUs (Intel Xeon).", "r²SCAN+SOC single point with density of states (12 atoms, 180 k-points, 1,440-point k-mesh for the density of states): 28 s on 16 vCPUs (AMD EPYC).", "Together these used 2.3 vCPU-hours."]}}